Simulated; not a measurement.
{"formula": "NbVO4", "space_group": "C2/m", "property": "Bader charges", "method": {"name": "r²SCAN+U (U = 1 eV on V), with Bader's analysis of the density", "program": "our DFT code", "known_error": "In our tests on over 100 crystals, our DFT code's and VASP's mean charges of an element differed by 0.01 e in the median, and by about 0.3 e at most, in perchlorates, where our DFT code's match a calculation with all the electrons."}, "notes": ["Sites are numbered by element in the order of the structure's list, and are given only where an element's atoms differ by 0.05 e or more.", "A Bader charge is not an oxidation state: in a salt it's usually smaller, and in an alloy it also counts how the atoms share the space.", "Our own script averages the atoms' charges, and gives any maximum of the density on a bond between two like atoms of a non-metal or metalloid to those atoms.", "The remaining notes are on the crystal's structure and ground state.", "In our tests on oxides, the gap in r²SCAN with a U missed measured ones by 0.5 eV on average, and was about as often too wide as too narrow.", "r²SCAN+U can choose the wrong magnetic order, or give one to a crystal that really has none."], "values": {"mean_charges_e": {"Nb": 2.84, "V": 2.01, "O": -1.21}, "charges_of_unlike_sites_e": {"O1": -1.22, "O2": -1.11, "O3": -1.28, "O4": -1.23}, "mean_basin_volumes_Å3": {"Nb": 9.6, "V": 8.0, "O": 14.5}}, "structure": {"cell": {"a": 12.576, "b": 3.825, "c": 6.707, "beta": 107.75}, "sites": [["Nb", "4i", 0.1028, 0, 0.229], ["V", "4i", 0.1998, 0, 0.812], ["O", "4i", 0.0537, 0, 0.8631], ["O", "4i", 0.1398, 0, 0.5104], ["O", "4i", 0.2559, 0, 0.1423], ["O", "4i", 0.3646, 0, 0.7974]], "relaxed_in": "r²SCAN+U (U = 1 eV on V)", "starting_structure": "a calculated one from the Alexandria database"}, "ground_state": {"method": "r²SCAN+U", "program": "our DFT code", "energy_above_hull_meV_per_atom": 0, "magnetic_order": "antiferromagnetic"}, "run_times": {"this_property": ["Our DFT code, r²SCAN+U single point with Bader charges (24 atoms, 144 k-points, spin-polarised): 58 s on 16 vCPUs (AMD EPYC)."]}}